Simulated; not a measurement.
{"formula": "GdYAg2O4", "space_group": "P-3m1", "property": "Mössbauer parameters", "of": {"nucleus": "155Gd"}, "method": {"name": "r²SCAN", "program": "dft", "known_error": "In our tests its isomer shifts missed 17 measured ones by 0.02 mm/s on average, of a range of 0.7."}, "notes": ["The parameters are for atoms at rest. Velocities are for the γ ray of 86.5 keV. The coupling is eQVzz, for the ground level's tabulated quadrupole moment Q of +1270 mb (Stone, IAEA, INDC(NDS)-0833, 2021).", "The isomer shift is against a source in SmPd₃, from the density at the nucleus by a straight line that is fitted to the measured shifts of 17 sites. Thirteen of those sites are in closely related silicides, and none is in an oxide. In our tests on three metals, Vzz was 0.4 to 1.6 times the measured one.", "Spin–orbit coupling is left out, which can move the gradients at and beside Gd. In our tests it moved some heavy elements' by next to nothing, and Bi's in Bi₂Se₃ by over half.", "The gradients are those of the magnetic state, whose order, uneven filling of the orbitals or slight distortion can give a site a gradient or an asymmetry that the structure's symmetry forbids.", "The remaining notes are on the crystal's structure and ground state.", "The gap in r²SCAN is typically 20 to 30% too narrow, by our tests.", "r²SCAN can choose the wrong magnetic order, or give one to a crystal that really has none."], "structure": {"cell": {"a": 3.542, "c": 12.411}, "sites": [["Ag", "2d", "1/3", "2/3", 0.2517], ["Gd", "1a", 0, 0, 0], ["Y", "1b", 0, 0, 0.5], ["O", "2d", "1/3", "2/3", 0.0861], ["O", "2d", "1/3", "2/3", 0.4174]], "relaxed_in": "r²SCAN", "starting_structure": "a calculated one from the Open Quantum Materials Database"}, "values": {"sites": {"Gd": {"isomer_shift_mm_per_s": 0.51, "quadrupole_coupling_mm_per_s": 9.95, "Vzz_1e21_V_per_m2": 22.6, "asymmetry": 0.0, "Vzz_axis": "along c"}}}, "ground_state": {"method": "r²SCAN", "program": "dft", "energy_above_hull_meV_per_atom": 4, "magnetic_order": "antiferromagnetic"}, "notes_on_the_results": {"notes": ["No hyperfine field is given, since in our tests at Eu and Gd its contact part was 3 to 8 times the whole measured field."]}, "run_times": {"this_property": ["r²SCAN single point with electric field gradients (16 atoms, 162 k-points, spin-polarised): 72 s on 16 vCPUs (Intel Xeon)."]}}